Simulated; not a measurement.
{"series": "Guests in CoSi, on the Co site", "what_changes": "the guest", "about": "These values are gathered from the members' own records, and the series may have further members that aren't given here. A pair of members is compared in the methods that have both. The methods disagree on it if two put it in opposite orders, each by more than any stated margin, and it's otherwise too close to tell if one is within that margin. Signs are counted likewise. A percentage is null where the mean size is within the margin. Agreement between methods doesn't show that they're right.", "quantities": [{"quantity": "the solution energy from the guest's element, with the replaced atom going to its own pure element, in eV", "methods_and_checks": ["The other methods are single points. These solution energies haven't been checked against measurements."], "members": [{"member": "Li"}, {"member": "Be"}, {"member": "Na"}, {"member": "Mg"}, {"member": "Al"}, {"member": "K"}, {"member": "Ca"}, {"member": "Sc"}, {"member": "Ti"}, {"member": "V"}, {"member": "Mn"}, {"member": "Fe"}, {"member": "Ni"}, {"member": "Cu"}, {"member": "Zn"}, {"member": "Ga"}, {"member": "Ge"}, {"member": "Y"}, {"member": "Zr"}, {"member": "Nb"}, {"member": "Mo"}, {"member": "Ru"}, {"member": "Rh"}, {"member": "Pd"}, {"member": "Ag"}, {"member": "Cd"}, {"member": "In"}, {"member": "Sn"}, {"member": "Sb"}, {"member": "La"}, {"member": "Hf"}, {"member": "Ta"}, {"member": "W"}, {"member": "Re"}, {"member": "Os"}, {"member": "Ir"}, {"member": "Pt"}, {"member": "Au"}, {"member": "Bi"}]}, {"quantity": "the migration barrier of the guest and a vacancy as a pair, along the easiest direction, in eV", "methods_and_checks": ["The other methods are single points. In compounds, activation energies were on average 51% off the measured ones, and 9 of 10 were too high. That misses our mark for the values."], "members": [{"member": "Sc"}, {"member": "Ti"}, {"member": "V"}, {"member": "Mn"}, {"member": "Fe"}, {"member": "Co (the host's own)"}, {"member": "Ni"}, {"member": "Cu"}, {"member": "Y"}, {"member": "Zr"}, {"member": "Nb"}, {"member": "Mo"}, {"member": "Ru"}, {"member": "Rh"}, {"member": "Pd"}, {"member": "Ag"}, {"member": "Hf"}, {"member": "Ta"}, {"member": "W"}, {"member": "Re"}, {"member": "Os"}, {"member": "Ir"}, {"member": "Pt"}, {"member": "Au"}]}, {"quantity": "the activation energy at a fixed concentration of vacancies, in eV", "methods_and_checks": ["The other methods are single points. In compounds, activation energies were on average 51% off the measured ones, and 9 of 10 were too high. That misses our mark for the values."]}, {"quantity": "the binding energy of the lowest pair of the guest and a vacancy, positive where they attract, in eV", "methods_and_checks": ["The other methods are single points. In compounds, activation energies were on average 51% off the measured ones, and 9 of 10 were too high. That misses our mark for the values."]}]}